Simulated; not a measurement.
{"formula": "KTi2F7", "space_group": "P2/m", "property": "magnetic ordering temperature, exchange couplings and magnons", "method": {"name": "r²SCAN+U (U = 1.4 eV on Ti) fit to collinear orders' energies, with a classical Monte Carlo", "program": "The DFT code and UppASD 6.0.2", "known_error": "On oxides and fluorides with a U it was mostly too low, and came within a quarter of the measured ordering temperature for 7 of 9 in our first test but only 1 of 11 in a second, where it gave 0.1 to 2 times the measured one, and it was far too high for a ferromagnetic iodide."}, "notes": ["The couplings are from the energies of collinear orders, with the relaxed crystal held. 14 runs were made, in cells of up to 40 atoms. The k-meshes have 16 to 32 points.", "The magnons are from linear spin-wave theory without anisotropy.", "The Curie–Weiss temperature is much rougher than an ordering temperature, and can have the wrong sign where couplings compete.", "A coupling's neighbours are the number of such pairs that an atom of its first site has, on average.", "With the same couplings, quantum spins S would have mean-field and Curie–Weiss temperatures (S + 1)/S times as large as these classical ones.", "With a U the couplings and magnons may still be too strong. Classical spins order too low, which can hide that in the temperature.", "The remaining notes are on the crystal's structure and ground state.", "In our tests on five chlorides and bromides, the gap in r²SCAN with a U was up to 1.5 eV too narrow. We have tested no fluoride, whose gap may be several eV too narrow.", "r²SCAN+U can choose the wrong magnetic order, or give one to a crystal that really has none.", "A U can give moments to a compound with one d electron that really has none, as it does the metal SrVO₃, and VO₂, whose ions really pair.", "With a U, an order of the d orbitals can distort a crystal far more than it really does."], "caution": "Some of these results are doubtful; see the notes after them.", "values": {"neel_temperature_K": null, "mean_field_temperature_K": 52, "curie_weiss_temperature_K": -50, "model_keeps_the_order": true, "magnon_bandwidth_meV": 27, "fastest_magnon_speed_km_per_s": 15, "slowest_magnon_speed_km_per_s": 2.3, "mean_spins_with_what_they_induce_μB": {"Ti": 1.0}, "chief_couplings": [{"pair": "Ti–Ti", "distance_Å": 3.4, "neighbours": 1, "spins": "opposed", "J_meV": -0.19}, {"pair": "Ti–Ti", "distance_Å": 3.42, "neighbours": 1, "spins": "parallel", "J_meV": 0.22}, {"pair": "Ti–Ti", "distance_Å": 4.0, "neighbours": 2, "spins": "opposed", "J_meV": -6.13}, {"pair": "Ti–Ti", "distance_Å": 4.02, "neighbours": 1, "spins": "opposed", "J_meV": -0.81}]}, "structure": {"cell": {"a": 6.02, "b": 4.002, "c": 6.183, "beta": 116.64}, "sites": [["K", "1a", 0, 0, 0], ["Ti", "2n", 0.3085, 0.5, 0.6955], ["F", "1h", 0.5, 0.5, 0.5], ["F", "2m", 0.2975, 0, 0.6996], ["F", "2n", 0.0339, 0.5, 0.3296], ["F", "2n", 0.3374, 0.5, 0.0549]], "relaxed_in": "r²SCAN+U (U = 1.4 eV on Ti)", "starting_structure": "a calculated one from the Materials Project"}, "ground_state": {"method": "r²SCAN+U", "program": "dft", "energy_above_hull_meV_per_atom": 3, "magnetic_order": "antiferromagnetic"}, "notes_on_the_results": {"notes": ["They are fitted to E = −Σ J e·e over pairs of unit vectors, so a positive J favours parallel spins. There are 7 couplings, out to 5.7 Å, which take in those of longer bonds. Of the couplings, 3 are too small to tell from none, and taken as none. The fit misses the energies by 0.04 meV per spin, where those energies span 13 meV per spin.", "All of one atom's couplings add up to: Ti +13.5 meV. In such a sum each counts as positive where it favours this order. In the model, parallel spins lie 13 meV per spin above this order, with the structure held.", "In the model this order is stable against every small turn, so no spiral, canting or other order lies lower.", "In a classical Monte Carlo (UppASD) it orders at 17 K, against 52 K in mean field. Its couplings of over a twentieth of the strongest join the spins only into chains. The Monte Carlo's figure then rests on what little holds the order together, and on the shape of the sample that was simulated, so it isn't given as a value. Whether and where the real crystal orders would also depend on quantum fluctuations and on the anisotropy, which is left out.", "The remaining notes are on the crystal's structure and ground state.", "The crystal's relaxation began in space group Cmmm with 10 atoms in the primitive cell, and didn't keep that symmetry."]}, "run_times": {"this_property": ["r²SCAN+U single point, 4 runs (20 atoms, 32 k-points, spin-polarised): 11 to 22 s each on 4 vCPUs (AMD EPYC), summing to 68 s.", "r²SCAN+U single point, 10 runs (40 atoms, spin-polarised): from 12 s to 21 s (both of those: 18 k-points) on 16 vCPUs (AMD EPYC), summing to 2.7 min.", "UppASD, classical Heisenberg Monte Carlo temperature scan with the model's ground state and spin waves (4 spins and 10 couplings per cell, supercells of some thousands of spins): 12 s on 16 vCPUs (Intel Xeon).", "Together these used 51 vCPU-minutes."]}}